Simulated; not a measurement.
{"formula": "KTlMgBr6", "space_group": "P-31c", "property": "relaxed structure and formation energy", "method": {"name": "r²SCAN+rVV10", "program": "our DFT code"}, "notes": ["A learned potential took the relaxation's first steps, and DFT finished it. No distortion of lower symmetry was looked for, except any that an order of spins or orbitals brings, so the crystal may be unstable against one.", "The values with spin–orbit coupling rest on a further run, with no atom moved. All the others leave it out. In our tests on six compounds, our DFT code and VASP differed by 0.01 eV per atom on average in the coupling's effect on the formation energy.", "The hull is built from a list of measured and predicted phases of these elements, in the same method. Most of those were relaxed by a learned potential and then loosely by DFT, which in a few left the potential's cell as it was.", "Without spin–orbit coupling, which lowers free atoms of Tl, Pb, Bi and Po, the cohesive energy is too high.", "The formation energy is relative to bcc K, hcp Tl, hcp Mg and solid Br₂.", "Our list of phases has no other structure of this formula, so none was compared.", "The gap of a halide in r²SCAN+rVV10 is typically 25 to 35% too narrow, by our tests.", "With spin–orbit coupling a gap in r²SCAN+rVV10 is usually too narrow, so it needn't be nearer the real one than the gap without."], "structure": {"cell": {"a": 6.994, "c": 13.977}, "sites": [["K", "2b", 0, 0, 0], ["Tl", "2c", "1/3", "2/3", 0.25], ["Mg", "2d", "2/3", "1/3", 0.25], ["Br", "12i", 0.01, 0.3747, 0.6374]], "relaxed_in": "r²SCAN+rVV10", "before_relaxation": {"source": "a calculated one from the Alexandria database", "space_group": "P-31c", "cell": {"a": 7.113, "c": 14.658}, "sites": [["K", "2b", 0, 0, 0], ["Tl", "2c", "1/3", "2/3", 0.25], ["Mg", "2d", "2/3", "1/3", 0.25], ["Br", "12i", 0.0115, 0.3771, 0.6414]]}}, "values": {"formation_energy_eV_per_atom": -1.261, "energy_above_hull_meV_per_atom": 23, "cohesive_energy_eV_per_atom": 2.81, "band_gap_eV": 2.11, "gap_is_direct": true, "least_direct_gap_eV": 2.11, "density_g_per_cm3": 4.19, "volume_Å3_per_atom": 32.9, "magnetic_order": "none", "formation_energy_with_spin_orbit_eV_per_atom": -1.251, "band_gap_with_spin_orbit_eV": 1.99, "least_direct_gap_with_spin_orbit_eV": 1.99, "dimensions_of_bonding": 3, "is_polar": false, "nearest_neighbours_Å": {"Mg–Br": 2.67, "Tl–Br": 2.76, "K–Br": 3.22}, "neighbours": {"K": "6 Br at 3.22 Å [KBr₆ octahedron]", "Tl": "6 Br at 2.76 Å [TlBr₆ octahedron, angles 82 to 97°]", "Mg": "6 Br at 2.67 Å [MgBr₆ octahedron, angles 86 to 97°]", "Br": "1 Mg at 2.67 Å, 1 Tl at 2.76 Å and 1 K at 3.22 Å"}, "lowest_mixture_of_other_formulas": [{"formula": "KTlBr4", "space_group": "Pnna", "share_of_atoms": 0.667, "formation_energy_eV_per_atom": -1.072, "structure_is_from": "the Materials Project"}, {"formula": "MgBr2", "space_group": "P-3m1", "share_of_atoms": 0.333, "formation_energy_eV_per_atom": -1.71, "structure_is_from": "the Materials Project"}], "energy_above_that_mixture_meV_per_atom": 23}, "notes_on_the_results": {"notes": ["Through its 6 Br, Tl shares edges with 3 Mg. Through its 6 Br, Mg shares edges with 3 Tl. That count leaves out K.", "No moments survive from a start with parallel spins.", "The band gap is direct, at Γ."], "on_the_method": {"known_error": "On compounds with a large volume per atom in our tests, it missed measured formation enthalpies by 0.06 eV per atom and volumes by 1.7% on average. Its competing phases and elements may have used any of our builds. Put on one zero, their energies agreed within 0.13 meV per atom in nine of ten, but about one magnetic run in fifty ended in another state."}}, "run_times": {"relaxation_and_ground_state": ["The learned potential PET-MAD, first guess at the structure, which DFT may not use (18 atoms): 8 s on 4 vCPUs (AMD EPYC).", "Our DFT code, r²SCAN+rVV10 single point, 2 runs (18 atoms): 7 s (75 k-points) and 9 s (32 k-points, spin-polarised) on 16 vCPUs (Intel Xeon).", "Our DFT code, r²SCAN+rVV10 single point (18 atoms, 12 k-points): 12 s on 4 vCPUs (Intel Xeon).", "Our DFT code, r²SCAN+rVV10 relaxation (18 atoms, 32 k-points, 7 steps): 10 s on 16 vCPUs (Intel Xeon).", "Our DFT code, r²SCAN+rVV10 single point with band energies, 3 runs (18 atoms, 32 k-points): from 8 s (bands at 28 k-points) to 17 s (bands at 12 k-points) on 16 vCPUs (Intel Xeon), summing to 40 s.", "Our DFT code, r²SCAN+rVV10+SOC single point with band energies, 2 runs (18 atoms, 12 k-points): 17 s (with a search for the band edges over many further k-points) and 21 s (bands at 8 k-points) on 16 vCPUs (Intel Xeon).", "Together these used 29 vCPU-minutes."]}}